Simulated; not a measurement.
{"fragment": "RhH(PF3)4", "formula": "RhP4HF12", "covered_by": "NH*, 9 in the cell, or 5.7 a nm²", "face": "Rh(111)", "about": "Part of a network of reactions for the thermal atomic layer deposition of Rh on itself. The slab was cut from the crystal at rev-vdW-DF2's lattice (a = 3.811 Å), and is 6.6 Å thick, with its lowest 50% of atoms held. In rev-vdW-DF2's tests of this slab with Cl, CO and an adatom, a finer k-mesh than the energies' moved an energy of adsorption by up to 0.01 eV (0.6%), a wider cell (where the site was the same) by 0.04 eV (2.1%), and more held layers by 0.06 eV (3.0%), where the percentages are of those energies' mean size. The clean slab has no moment in rev-vdW-DF2, but r²SCAN+rVV10 has a magnetic state that is 3 meV an atom lower, which isn't used.", "method": "Plane-wave PAW DFT in our DFT code. rev-vdW-DF2 made the structures and vibrations, from starts that learned potentials proposed, and r²SCAN+rVV10, optB88-vdW and RPBE are single points on those structures. optB88-vdW is close kin to rev-vdW-DF2, so their agreement shows little. RPBE has no dispersion, so it binds large fragments too weakly, to the slab and to each other. A star marks what is adsorbed. Energies are electronic, with no zero-point energy unless they say so. PET-MAD ran with D3 dispersion. The slab is Rh100, with its lowest 50 atoms held, in a cell of 1.57 nm² by 27.5 Å, with a dipole correction. Its k-mesh is 2×2 shifted for structures and 3×3 for energies, which are extrapolated from a Gaussian smearing of 0.2 eV. Each energy had a search for lower electronic states. rev-vdW-DF2's also tested for a magnet, and the other methods have spin only where it found one. In a bond or a structure the slab's atoms are marked (s) and the layer's (l), and z is from the slab's highest atom under the layer alone. Atoms count as bonded within 1.22 times the sum of their covalent radii plus 0.1 Å, and hollows of different stacking aren't told apart. Wavenumbers are with the slab held still, so by the reduced mass the stretch of a bond to one of its atoms is too low, by up to about half where that atom is much the lighter. The layer is held still too, so the stretch of a heavy atom's bond to one of its light atoms can be several times too low. The layer's copies are spectators, and whatever the equation names is added to them. Every structure has that same count, which stay whole on the slab but are arranged anew, and its energy is taken against the layer alone, as its own search arranged it, which needn't be the lowest way. What is added can squeeze the spectators into the rest of a small cell, which can cost more than on a wide face at this coverage. Only a metal atom that is added, bare or in a complex, may bond to spectators, and not if one of its ligands is their like. Any other bond to one counts as another species, and so as another step. Whether such a layer would form, or last at a process's temperature, isn't tested here.", "the_layer_alone_in_rev-vdW-DF2": {"copies_by_their_bonds": {"N to 3 Rh": 9}}, "known_errors": ["Against 9 binding energies of H, O and small molecules on Ru, Rh and Ir, derived from measurements, the mean absolute error was 0.33 eV (29% of the mean size) in rev-vdW-DF2, 0.49 (43%) in r²SCAN+rVV10, 0.33 (29%) in optB88-vdW and 0.29 (25%) in RPBE. In rev-vdW-DF2, all of them were too strong. RPBE's error is mostly that of NH₃ and two alkanes, which it binds too weakly or not at all. In rev-vdW-DF2, 7 differences between them of over 0.2 eV (0.61 on average) were 25% off, and 100% had the right sign. So rev-vdW-DF2 missed our pass mark (0.2 eV and 25%, with differences under 50% off and 85% right in sign). Trends between faces are barely tested. No measured case had a halogen, a precursor or a large ligand, or was on Mo or a compound.", "In all 26 whole reactions that were checked against tabulated enthalpies (of metal halides, carbonyls and RuO₄), all four methods put the way from the gaseous precursor to the film too far uphill, by a mean 1.6 to 1.9 eV a molecule (47% to 57% of the mean size). Their spread doesn't show this error, and how it's shared among the steps is unknown.", "That check is of clean faces. Among spectators only two values were checked, water's binding among O on Ru and CO's barrier to burning among O on Rh (with 0.44 of a layer, against the measured 0.5), and the mean absolute error was 0.18 eV (20% of the mean size) in rev-vdW-DF2, 0.33 (37%) in r²SCAN+rVV10, 0.18 (21%) in optB88-vdW and 0.27 (30%) in RPBE. These are too few for a pass.", "A lower arrangement may exist. A fragment that is no step's reactant has seldom had such a start.", "Of 161 random states and tops on covered faces, a search twice as long from another seed found one lower by over 0.1 eV for 29 (18%), by 1.12 eV at most, and only a higher one for 25. It found one for 1 of the 2 that had none.", "In 14 random cases with no spin in the narrower cells, VASP's r²SCAN+rVV10 gave the saddles' heights over their two ends within 0.008 eV of this program's on average (1.0% of their mean size), and 0.04 eV at worst."], "search": "The learned potential PET-MAD relaxed 56 starts, and then 64 changes to the lowest. The starts brought the free molecule down onto the layer or into a hole in it, or took its poses from the clean face, so a lower form may lie behind a barrier. Some were set aside, as it broke up (1 start). Another learned potential relaxed the lowest again. DFT relaxed 5 of the proposed structures.", "reaction": "RhH(PF3)4(g) → RhH(PF3)4*", "its_energy_eV": {"covered": {"rev-vdW-DF2": -1.05, "r²SCAN+rVV10": -2.04, "optB88-vdW": -1.14, "RPBE": 1.98, "range": "4.02 eV, 259% of their mean size (0.99 eV without RPBE)", "signs": "differ, but only by RPBE's"}}, "in_rev-vdW-DF2": {"bonded": "Rh to 3 Rh; P to 1 Rh (×3); F to 1 Rh; H to 3 Rh", "bonded_on_the_clean_face": "Rh to 3 Rh; P to 1 Rh (×3); H to 3 Rh", "bonds_to_the_slab_Å": {"Rh1–Rh(s)": [2.86, 2.86, 2.88], "P7–Rh(s)": [2.26], "F10–Rh(s)": [2.4], "P11–Rh(s)": [2.28], "P15–Rh(s)": [2.26], "H18–Rh(s)": [1.76, 1.77, 1.77]}, "own_bonds_Å": {"Rh1–P3": 2.19, "F2–P3": 1.58, "P3–F4": 1.58, "P3–F5": 1.58, "Rh1–P7": 2.45, "F6–P7": 1.67, "P7–F8": 1.61, "P7–F9": 1.61, "Rh1–P11": 2.38, "F10–P11": 1.7, "P11–F12": 1.61, "P11–F13": 1.62, "Rh1–P15": 2.42, "F14–P15": 1.61, "P15–F16": 1.62, "P15–F17": 1.68, "Rh1–H18": 1.85}, "bader_charge_e": -0.84, "bader_charges_e": {"Rh1": -0.07, "F2": -0.79, "P3": 2.43, "F4": -0.79, "F5": -0.79, "F6": -0.79, "P7": 2.19, "F8": -0.8, "F9": -0.8, "F10": -0.78, "P11": 2.14, "F12": -0.8, "F13": -0.8, "F14": -0.8, "P15": 2.17, "F16": -0.8, "F17": -0.79}, "work_function_eV": {"the_layer_alone": 3.68, "with_it": 4.8}, "wavenumbers_cm-1": "27 45 48 58 64 69 87 89 96 113 114 119 138 146 149 155 165 167 171 171 185 202 204 209 229 236 266 302 306 313 363 363 394 395 399 490 490 491 503 520 553 573 702 708 724 734 745 755 826 827 831 1022 1246 1285", "to_the_nearest_spectators_Å": ["F13–H(l) 2.30", "F16–H(l) 2.42", "F12–H(l) 2.48"], "structure_Å": "Rh1 0.00 0.00 2.45; F2 -1.22 -0.62 5.43; P3 0.01 -0.02 4.64; F4 0.11 1.34 5.45; F5 1.15 -0.79 5.42; F6 3.96 1.09 2.18; P7 2.34 0.71 2.27; F8 2.17 1.86 3.38; F9 2.77 -0.58 3.14; F10 -2.86 2.89 2.13; P11 -1.73 1.63 2.29; F12 -2.73 0.95 3.36; F13 -0.90 2.66 3.22; F14 -1.92 -2.10 3.15; P15 -0.59 -2.34 2.27; F16 0.49 -2.80 3.38; F17 -1.06 -3.95 2.15; H18 0.02 -0.01 0.61; Rh(s) 1.53 0.81 0.16; Rh(s) -0.08 -1.71 0.16; Rh(s) -1.41 0.92 0.15; Rh(s) -2.70 3.09 -0.25; H(l) 0.00 4.51 2.20; H(l) 2.54 -3.01 2.13; H(l) -3.88 -0.90 2.16"}, "notes": ["RhH(PF3)4* is bound differently on the clean face (Rh to 3 Rh; P to 1 Rh (×3); H to 3 Rh), so the two faces' values are of unlike states."], "doubts": ["Some of these results are doubtful; see the notes after them."], "notes_on_the_results": {"doubts": ["In rev-vdW-DF2 2 of 5 starts of RhH(PF3)4* didn't stay as they were. The lowest of those became RhH(PF3)3* + PF3*, 0.70 eV below the given state, which may be short-lived."]}, "run_times": ["a search for a fragment's layers with the learned potential PET-MAD (162 atoms): 2,649 s on 16 vCPUs (AMD EPYC).", "anneals by molecular dynamics, and relaxations with a learned potential, and not DFT (118 atoms): 111 s on one shared H100.", "relaxations with a learned potential, and not DFT, 2 runs (118 to 136 atoms): 1 to 4 s each on one shared H100.", "rev-vdW-DF2 relaxation of a slab in our DFT code, 9 runs (118 to 136 atoms): 83 to 1,675 s each on 16 vCPUs (AMD EPYC, Intel Xeon).", "rev-vdW-DF2 single point on a slab in our DFT code, with a search for lower electronic states, 5 runs (118 atoms): 78 to 1,979 s each on 16 vCPUs (AMD EPYC, Intel Xeon).", "a search for a fragment's poses with the learned potential PET-MAD (118 atoms): 1,886 s on 16 vCPUs (AMD EPYC).", "a search for a fragment's poses among spectators with the learned potential PET-MAD (136 atoms): 1,863 s on 16 vCPUs (AMD EPYC).", "r²SCAN+rVV10 single point on a slab in our DFT code, with a search for lower electronic states, 4 runs (118 to 136 atoms): 411 to 1,529 s each on 16 vCPUs (AMD EPYC, Intel Xeon).", "optB88-vdW single point on a slab in our DFT code, with a search for lower electronic states, 4 runs (118 to 136 atoms): 117 to 303 s each on 16 vCPUs (AMD EPYC, Intel Xeon).", "RPBE single point on a slab in our DFT code, with a search for lower electronic states, 4 runs (118 to 136 atoms): 104 to 169 s each on 16 vCPUs (AMD EPYC, Intel Xeon).", "a run of our DFT code that needed more memory, 3 runs (136 atoms): 353 to 528 s each on 16 vCPUs (AMD EPYC, Intel Xeon).", "rev-vdW-DF2 single point on a slab in our DFT code, with a search for lower electronic states, 3 runs (136 atoms): 494 to 682 s each on 32 vCPUs (AMD EPYC, Intel Xeon).", "rev-vdW-DF2 force constants of an adsorbate by finite differences in our DFT code, 3 runs (136 atoms): 1,567 to 1,812 s each on 16 vCPUs (AMD EPYC, Intel Xeon).", "rev-vdW-DF2 relaxation with a molecule's height held in our DFT code, with the learned potential PET-MAD choosing the steps, 2 runs (136 atoms): 894 to 1,228 s each on 16 vCPUs (AMD EPYC, Intel Xeon)."]}